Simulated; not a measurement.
{"formula": "CaPO3", "space_group": "P2_1/c", "property": "large polarons", "method": {"name": "r²SCAN, by Fröhlich's model and Feynman's solution of it, from the band masses, the Born charges and the vibrations at Γ", "program": "dft", "known_error": "In our tests on six simple semiconductors and halides, the electrons' coupling lay within 20% of the value that follows from measurements in five (listed by Devreese, arXiv:cond-mat/0004497) and was half of it in CuCl (whose measured phonon we took from memory), and holes, edges of d or f bands and compounds of Pb, Bi or Po weren't tested."}, "notes": ["Masses are in electron masses, at the polar phonons' energy from each band edge, and α is the Fröhlich coupling. The model leaves out short-range forces, which can trap a carrier whatever its α.", "Here k is in the reciprocal vectors of the cell that is given.", "The remaining notes are on the crystal's structure and ground state.", "The gap in r²SCAN is typically 20 to 30% too narrow, by our tests."], "values": {"electron_frohlich_coupling": 3.59, "electron_polaron_binding_meV": 227, "electron_polaron_mass_m_e": 2.8, "hole_frohlich_coupling": 5.7, "hole_polaron_binding_meV": null, "hole_polaron_mass_m_e": null, "mean_longitudinal_polar_phonon_meV": 60}, "structure": {"cell": {"a": 5.927, "b": 5.381, "c": 10.55, "beta": 114.09}, "sites": [["Ca", "4e", 0.2104, 0.0534, 0.1851], ["P", "4e", 0.3378, 0.5775, 0.417], ["O", "4e", 0.1836, 0.6944, 0.4877], ["O", "4e", 0.1801, 0.1284, 0.8204], ["O", "4e", 0.443, 0.7523, 0.3398]], "relaxed_in": "r²SCAN", "starting_structure": "a calculated one from the Alexandria database"}, "ground_state": {"method": "r²SCAN", "program": "dft", "energy_above_hull_meV_per_atom": 107, "magnetic_order": "none"}, "notes_on_the_results": {"notes": ["ε∞ is 2.56 and ε₀ is 5.84, and 1/ε∞ − 1/ε₀, as a mean over directions, is 0.219. The longitudinal polar modes that screen most lie between 36 and 141 meV. One mean stands for them only roughly.", "Electrons, at a point near k = (0.11, 0, 0.12): the conductivity mass is 1.2, and α uses ⟨√m⟩² = 1.1. Summed over the polar modes, α is 3.59, and with a mean phonon of 60 meV the length √(ħ/2mω) is 7.6 Å. The polaron is bound by 227 meV, and its mass is 2.8. Another valley at the zone-boundary point k = (0.5, 0, 0), 0.12 eV further from the gap, is left out.", "Holes, at the zone-boundary point k = (0.5, 0, 0): the conductivity mass is 2.0, and α uses ⟨√m⟩² = 2.8. Summed over the polar modes, α is 5.70, and with a mean phonon of 60 meV the length √(ħ/2mω) is 4.8 Å. The polaron is bound by 379 meV, and its mass is 22. With the band's anisotropy, the coupling adds to the polaron's mass, to first order, as α = 8.21 would in a round band. By direction and band, the masses run from about 0.77 to 14 or more, so one mass stands for them only roughly. The polaron's binding and mass count as no value, since so strongly coupled a carrier may well trap itself and hop, which a large polaron's model doesn't describe.", "Each band within 0.12 eV of an edge is calculated out to 0.4 Å⁻¹ from it, and interpolated smoothly between the calculated directions. The conductivity mass is from the carriers' mean squared speed in those bands, by Boltzmann's weights. Their kT is set to two fifths of the phonons' energy, so that a parabolic band's current would be carried at that energy.", "For the coupling and the range of masses, a band is taken as a parabola in each direction, which understates α and the polaron's mass where it flattens further out. Where it doesn't reach the phonons' energy, the parabola is fitted where it comes nearest to that, and is rough. In the coupling, a split-off band counts by its Boltzmann factor at 300 K, or is left out if it's over 0.04 eV away and flat in some direction. A polaron's mass is the conductivity mass times the factor that Feynman's whole solution gives for the ellipsoid that best fits its band."]}, "run_times": {"this_property": ["r²SCAN DFPT Γ-point phonons, permittivity and Born charges with their ground state (20 atoms, 36 k-points, further k-points of its own for the field's response): 28 s on 16 vCPUs (Intel Xeon).", "r²SCAN single point with band energies, 2 runs (20 atoms, 36 k-points): 9 s (bands at 105 k-points) and 18 s (bands at 197 k-points) on 16 vCPUs (Intel Xeon).", "r²SCAN single point with band energies, 3 runs (20 atoms, 36 k-points): from 6 s (bands at 1 k-point) to 7 s (bands at 5 k-points) on 4 vCPUs (AMD EPYC), summing to 19 s.", "Together these used 16 vCPU-minutes."]}}